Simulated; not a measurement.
{"formula": "Ge3SiO8", "space_group": "P3_221", "property": "point defect", "of": {"defect": "Al on Si's site"}, "method": {"name": "HSE06 supercell at one k-point, with the atoms relaxed from where r²SCAN left them after a search in PBEsol, and corrected for its size, with r²SCAN's changes of energy in a larger supercell of 144 atoms", "program": "VASP 6.6.1, with our DFT code for the band gap and the permittivities, and pydefect 0.10.1 for the correction", "known_error": "Only two deep acceptors' levels were checked, which were 0.06 and 0.13 eV deeper than measured; it binds localised holes less deeply than our study in r²SCAN, by up to 2 eV in the widest gaps; those tests had no larger supercell and no relaxation in the hybrid."}, "notes": ["Charges from +1 to −1 were calculated, in a supercell of 72 atoms whose images lie 9.9 Å apart. There, at one mean-value k-point, away from Γ, VASP relaxed twelve defect structures with PBEsol, and then, with r²SCAN, the best at each charge that the defect held. A relaxation stops, often at its first step in the second functional, once it is predicted to gain under 4 meV more in the first or 8 meV in the second, and that gain is counted. One that runs out of steps may have up to 50 meV left. The size correction (after Kumagai and Oba) uses a static permittivity of 5.5 to 5.7 by axis.", "Only the nearest neighbours are listed, so longer bonds may be left out.", "The remaining notes are on the crystal's structure and ground state.", "The gap in r²SCAN is typically 20 to 30% too narrow, by our tests."], "caution": "Some of these results are doubtful; see the notes after them.", "structure": {"cell": {"a": 9.944, "c": 5.6}, "sites": [["Ge", "3a", 0.2703, 0, "2/3"], ["Ge", "6c", 0.2274, 0.73, 0.0142], ["Si", "3a", 0.7774, 0, "2/3"], ["O", "6c", 0.0523, 0.7101, 0.109], ["O", "6c", 0.0579, 0.1987, 0.0944], ["O", "6c", 0.1476, 0.4494, 0.4339], ["O", "6c", 0.1943, 0.5485, 0.9233]], "relaxed_in": "r²SCAN", "starting_structure": "an ordered model of a disordered alloy, made by putting other elements into a structure from the Materials Project or the Crystallography Open Database and relaxing it with the learned potential PET-OMat"}, "values": {"host_band_gap_eV": 5.95, "stable_charges": [0, -1], "further_charges_may_be_stable": true, "transition_levels": [{"charges": "0/-1", "above_valence_band_eV": 1.47, "below_conduction_band_eV": 4.48}], "capture_of_a_carrier": {"charge_before": 0, "captures": "electron", "zero_phonon_line_eV": 4.48, "relaxation_energy_eV": 1.25, "mean_phonon_energy_meV": 73, "huang_rhys_factor": 17.1, "classical_barrier_to_nonradiative_capture_eV": 2.09, "emission_peak_if_radiative_eV": 3.23, "emission_width_at_300_K_eV": 0.75}}, "ground_state": {"method": "r²SCAN", "program": "our DFT code", "energy_above_hull_meV_per_atom": 51, "magnetic_order": "none"}, "notes_on_the_results": {"notes": ["VASP then relaxed the perfect cell and four of the defect's structures in HSE06, on the same lattice. The perfect cell's atoms moved by up to 0.02 Å, which gained 0.06 eV, and the defect's structures were given the same moves beforehand. The valence-band top is the perfect cell's highest level, moved by r²SCAN's step from its k-point to the true top. The gap of 5.95 eV is HSE06's by our DFT code on r²SCAN's structure, plus the 0.10 eV by which relaxing widened it at the cell's k-point.", "With r²SCAN, VASP also relaxed the states that are stable or nearly so in a larger supercell, of 144 atoms whose images lie 11.4 Å apart, and corrected them likewise. That changed their energies by +0.01 eV at 0 and 0.00 eV at −1. HSE06 wasn't run in that cell, and its energies at those charges are given the same changes.", "As the Fermi level rises through the gap, the defect's charge goes from 0 to −1. (0/−1) lies 1.47 eV above the valence-band top and 4.48 eV below the conduction-band bottom. No positive state was found to be stable in the gap (but no starting structure put a second hole into the first one's distortion).", "Counting from the valence-band top, the study from r²SCAN's energies, in HSE06's gap of 5.85 eV on r²SCAN's structure, has (0/−1) at 2.24 eV. That study's energy at a charge of 0 isn't plain r²SCAN's, whose self-interaction tends to spread a carrier. The trapped hole's energy is taken from its orbital, as calculated in the same structure without that carrier.", "At a charge of −1, it has 4 O at 1.74 Å, where Si had 4 O at 1.62 Å. At a charge of 0, with one unpaired electron and 88% of the atoms' spin on two O, it has 4 O at 1.70 to 1.79 Å, where Si had 4 O at 1.62 Å, and lies 0.3 Å off the site.", "At a charge of +1 the run of a structure that isn't among the stable ones in r²SCAN didn't finish soundly, and is left out.", "The defect's own relaxation in HSE06 gained 0.18 eV at 0 and 0.01 eV at −1. With self-interaction taken out, the study in r²SCAN traps a hole 2.24 eV from the valence-band top, at a charge of 0. Methods can differ by half an eV or more on such a carrier, even on one structure.", "At a charge of 0 the defect can capture an electron from the conduction-band bottom, which frees 4.48 eV. The atoms then move, by 2.4 amu^½ Å in mass-weighted distance, and give 1.25 eV to phonons, so the emission peaks at 3.23 eV. Of that relaxation, 0.35 eV is the correction for the cell's size, mostly for the ions' polarisation beyond it. The motion and its forces are only those within the cell. By the forces that set off that motion, the phonons' mean energy is 73 meV, and so the Huang–Rhys factor is 17. That makes the band 0.71 eV wide at half its height in the cold, and 0.75 eV at 300 K. The two states' parabolas cross 2.1 eV up, which is the classical barrier to capture without light. Any error in HSE06's gap passes into these energies. Stiff modes rule the phonons' mean energy, so the Huang–Rhys factor is a lower bound. In our one test, HSE06 put the emission of C in GaN 0.6 eV too low.", "HSE06 often makes so wide a gap too narrow, by a few tenths of an eV or, in the widest, by over 2 eV, so levels may lie further from one edge or both than is given, and one just inside the true gap may be missed."]}, "run_times": {"this_property": ["Our DFT code, r²SCAN single point (36 atoms, 36 k-points): 34 s on 4 vCPUs (Intel Xeon 6975P-C).", "Our DFT code, HSE06 single point with band energies (36 atoms, 16 k-points, bands at 2 k-points): 92 s on 16 vCPUs (AMD EPYC).", "Our DFT code, r²SCAN single point with band energies (36 atoms, 36 k-points, bands at 4 k-points): 26 s on 4 vCPUs (AMD EPYC).", "Our DFT code, r²SCAN DFPT Γ-point phonons, permittivity and Born charges with their ground state (36 atoms, 36 k-points, further k-points of its own for the field's response): 3.3 min on 16 vCPUs (AMD EPYC).", "pydefect, finite-size charge corrections, 25 runs: 2 to 4 s each on 4 vCPUs (AMD EPYC), summing to 63 s.", "Its runs, timed or not, include those on the perfect crystal, and the semilocal search for the defect's structures."]}}